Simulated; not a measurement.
{"formula": "C4H7N5O2", "space_group": "P2_1/c", "property": "relaxed structure and formation energy", "method": {"name": "r²SCAN+rVV10", "program": "dft", "known_error": "On molecular and organic crystals with hydrogen in our tests, none with a Hubbard U, it put 14 formation energies 0.1 eV per atom below their measured enthalpies, and made volumes 5% too small, on average. Its competing phases and elements may have used any of our builds. Put on one zero, their energies agreed within 0.13 meV per atom in nine of ten, but about one magnetic run in fifty ended in another state."}, "notes": ["The hull is built from a list of measured and predicted phases of these elements, in the same method. Most of those were relaxed by a learned potential and then loosely by DFT, which in a few left the potential's cell as it was.", "The formation energy leaves out zero-point energy, which matters with so much hydrogen, and in our tests those of compounds rich in N–H bonds lay 0.06 to 0.19 eV per atom below their measured enthalpies.", "The cohesive energy is relative to free atoms, and not to free molecules.", "An organic compound can lie far above the hull and still keep, since its bonds change only over high barriers.", "The groups are judged by their atoms' distances, and leave out bonds to metals.", "A label such as C1 counts that element's sites, in the structure's order.", "The formation energy is relative to graphite, H₂ molecules, O₂ molecules and N₂ molecules.", "Our list of phases has no other structure of this formula, so none was compared.", "In a crystal of molecules, the gap in r²SCAN+rVV10 was typically 35 to 45% narrower than by G₀W₀ in our tests."], "structure": {"cell": {"a": 7.038, "b": 13.325, "c": 6.727, "beta": 90.21}, "sites": [["C", "4e", 0.1097, 0.1513, 0.0365], ["C", "4e", 0.1791, 0.6973, 0.6015], ["C", "4e", 0.2723, 0.5056, 0.1212], ["C", "4e", 0.3407, 0.6764, 0.1729], ["H", "4e", 0.0857, 0.1985, 0.5189], ["H", "4e", 0.1375, 0.5077, 0.2004], ["H", "4e", 0.1676, 0.0031, 0.0734], ["H", "4e", 0.2496, 0.5163, 0.9623], ["H", "4e", 0.2998, 0.2565, 0.13], ["H", "4e", 0.3504, 0.0852, 0.1494], ["H", "4e", 0.3462, 0.0645, 0.6502], ["O", "4e", 0.3461, 0.6641, 0.6791], ["O", "4e", 0.3981, 0.5822, 0.1966], ["N", "4e", 0.0584, 0.6267, 0.5466], ["N", "4e", 0.1708, 0.2447, 0.0645], ["N", "4e", 0.1713, 0.703, 0.0954], ["N", "4e", 0.2187, 0.0745, 0.0935], ["N", "4e", 0.454, 0.7497, 0.2282]], "relaxed_in": "r²SCAN+rVV10", "before_relaxation": {"source": "a measured one from the Crystallography Open Database", "space_group": "P2_1/c", "cell": {"a": 7.129, "b": 13.514, "c": 6.915, "beta": 91.72}, "sites": [["C", "4e", 0.1078, 0.1511, 0.0391], ["C", "4e", 0.1776, 0.6976, 0.599], ["C", "4e", 0.2705, 0.5097, 0.1222], ["C", "4e", 0.3402, 0.6785, 0.1702], ["H", "4e", 0.102, 0.208, 0.529], ["H", "4e", 0.1528, 0.514, 0.1913], ["H", "4e", 0.18, 0.016, 0.077], ["H", "4e", 0.245, 0.5194, 0.9834], ["H", "4e", 0.278, 0.2461, 0.123], ["H", "4e", 0.319, 0.084, 0.138], ["H", "4e", 0.3271, 0.0556, 0.6438], ["O", "4e", 0.344, 0.6645, 0.6779], ["O", "4e", 0.3979, 0.5852, 0.1927], ["N", "4e", 0.0593, 0.6263, 0.5441], ["N", "4e", 0.1704, 0.2431, 0.0659], ["N", "4e", 0.1696, 0.7047, 0.0919], ["N", "4e", 0.2156, 0.0752, 0.0974], ["N", "4e", 0.4518, 0.75, 0.2264]]}}, "values": {"formation_energy_eV_per_atom": -0.26, "energy_above_hull_meV_per_atom": 224, "cohesive_energy_eV_per_atom": 4.53, "band_gap_eV": 4.1, "gap_is_direct": false, "least_direct_gap_eV": 4.12, "density_g_per_cm3": 1.65, "volume_Å3_per_atom": 8.76, "magnetic_order": "none", "covalent_groups_of_non_metals_per_formula_unit": {"C4H7N5O2": 1}, "dimensions_of_bonding": 0, "is_polar": false, "nearest_neighbours_Å": {"H–N": 1.01, "C–H": 1.09, "C–N": 1.31, "C–O": 1.33}, "neighbours": {"C1": "3 N (1 at 1.33, 1 at 1.34 and 1 at 1.35 Å)", "C2 and C4": "2 N at 1.31 to 1.35 Å and 1 O at 1.33 to 1.36 Å", "C3": "3 H at 1.09 Å and 1 O at 1.44 Å", "H1, H3 and H5": "1 N at 1.01 to 1.02 Å, facing 1 N at 1.90 to 1.98 Å (N–H···N 130 to 176°)", "H2, H4 and H7": "1 C at 1.09 Å", "H6": "1 N at 1.01 Å, facing 1 O at 2.05 Å (N–H···O 168°)", "O1": "1 C at 1.36 Å and 1 N at 1.42 Å (C–O–N 107°)", "O2": "2 C at 1.33 and 1.44 Å (116° apart)", "N1 and N3": "2 C at 1.32 to 1.35 Å (102 to 120° apart)", "N2 and N4": "2 H at 1.01 to 1.02 Å (120 to 123° apart) and 1 C at 1.33 to 1.34 Å", "N5": "1 C at 1.31 Å and 1 O at 1.42 Å (C–N–O 102°)"}, "lowest_mixture_of_other_formulas": [{"formula": "NH4CH2O2N", "space_group": "Ibam", "share_of_atoms": 0.611, "formation_energy_eV_per_atom": -0.731, "structure_is_from": "the Materials Project"}, {"formula": "C3H6N6", "space_group": "P2_1/c", "share_of_atoms": 0.139, "formation_energy_eV_per_atom": -0.23}, {"formula": "C", "share_of_atoms": 0.139}, {"formula": "N2", "space_group": "P4_2/mnm", "share_of_atoms": 0.111, "formation_energy_eV_per_atom": -0.047, "structure_is_from": "the Materials Project"}], "energy_above_that_mixture_meV_per_atom": 224}, "measured": ["Measured at 153 K: a = 7.129 Å, b = 13.514 Å, c = 6.915 Å and β = 91.72° (Fu et al., Journal of Materials Chemistry, 2011; COD 7207297). The relaxed volume is 5.3% smaller. In the measured cell, the relaxed fractional coordinates put every atom but H within 0.06 Å of its measured place, and every H within 0.24 Å. A measured place of H is often rough, above all where it was found with X-rays, which hardly see H and put it too near the atom that it is bonded to.", "Measured: volume 9.25 Å³/atom (153 K, diffraction)."], "notes_on_the_results": {"notes": ["DFT reaches this structure both by itself and after a learned potential has taken the relaxation's first steps. No distortion of lower symmetry was looked for, except any that an order of spins or orbitals brings, so the crystal may be unstable against one.", "Its volume ends 5% smaller than in the measured structure from which it began. The calculation leaves out thermal and zero-point expansion.", "The strongest bonds, judged by their lengths, form separate C₄H₇O₂N₅ groups, and the shortest contact between those is H–N at 1.90 Å. Between atoms other than H it is N–N at 2.92 Å.", "The relaxed crystal is itself among the listed phases, and the Materials Project or the COD lists a sample in its space group.", "No moments survive from a start with parallel spins.", "The band gap is indirect, from a point near k = (0.42, 0, 0.47) to a point near k = (0.37, 0, 0.25). At their nearest, the two edges' k-points lie 0.21 Å⁻¹ apart. The least direct gap lies at a point near k = (0.4, 0, 0.28). Here k is in the reciprocal axes of the conventional cell."]}, "run_times": {"relaxation_and_ground_state": ["The learned potential PET-MAD, first guess at the structure, which DFT may not use (72 atoms): 37 s on 4 vCPUs (AMD EPYC).", "r²SCAN+rVV10 single point, 2 runs (72 atoms, 16 k-points, spin-polarised): 36 to 50 s each on 16 vCPUs (Intel Xeon).", "r²SCAN+rVV10 relaxation, 4 runs (72 atoms): from 33 s (8 k-points, 11 steps) to 53 s (16 k-points, 15 steps) on 16 vCPUs, summing to 2.6 min.", "r²SCAN+rVV10 single point with band energies, 3 runs (72 atoms, 16 k-points): from 16 s (bands at 18 k-points) to 45 s (bands at 68 k-points) on 16 vCPUs (Intel Xeon), summing to 92 s.", "Together these used 92 vCPU-minutes."]}}